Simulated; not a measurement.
{"formula": "Sr2YCu2CrO8", "space_group": "P4/mmm", "property": "orbital make-up of the electronic states", "method": {"name": "r²SCAN+U (U = 3 eV on Cu and 1 eV on Cr), with Löwdin's projections of the states", "program": "our DFT code", "known_error": "In our tests on eleven compounds of Cr to Ni, VASP's U, which acts on other orbitals than our DFT code's, gave the d states 1 to 9 points more of the valence edge, in one made the lowest empty state another band's, and moved the d states' centre up by up to 0.4 eV and the anion's p down by up to 0.6 in the five where those were compared, while another choice of orbitals often changes a share by 10 to 60% of itself."}, "notes": ["Our DFT code projects the states on free atoms' orbitals, made orthogonal by Löwdin's method, and our own script averages over energy, so counts and shares are approximate.", "A shell's centre is the mean energy of the middle 80% of its filled states, over all its element's atoms, and its marks are the means around their 10% and 90% points. Its count includes its share of the bonds, so a formally empty shell has one too.", "What a shell has below the lowest energy that is counted, as in the 2s bands of N, O and F, is left out, so its count can be short.", "Energies are from the valence-band top, and states are counted down to −12 eV. A shell may have gaps between its marks, so its centre is a mean and needn't be a level. Weight in a distant band can pull a mark far out, and the centre too.", "The U lowers the filled states of the shell that it acts on and raises the empty ones, so these figures depend on its size.", "The shares of the highest filled and the lowest empty state are means over any states that are degenerate with them. Those within 0.3 eV can differ, since a flatter band nearby can outweigh that state.", "The rest of the states lies in shells that aren't named, such as most elements' outer s, or in no orbital, as between the atoms. Most metals' empty p shells aren't projected on, so their neighbours' counts and shares take in part of that weight.", "The empty d shell of Sr is projected on for the shares, and not for the counts.", "The d shells of Sr and Y are wide enough to take in part of the neighbours' states, so their weight in the filled states can be too high.", "The remaining notes are on the crystal's structure and ground state.", "In our tests on ten oxides and oxychlorides of divalent Cu, the gap in r²SCAN with a U missed measured ones by 0.4 eV on average, and was from 1.0 too narrow to 0.4 too wide.", "r²SCAN+U can choose the wrong magnetic order, or give one to a crystal that really has none."], "caution": "The crystal's structure or ground state is in some doubt; see the notes after the results.", "values": {"filled_shells": {"Y 4d": {"electrons_per_atom": 1.2, "centre_eV": -3.32, "lower_mark_eV": -5.6, "upper_mark_eV": -1.5}, "Cu 3d": {"electrons_per_atom": 9.2, "centre_eV": -3.72, "lower_mark_eV": -5.7, "upper_mark_eV": -1.4}, "Cr 3d": {"electrons_per_atom": 3.9, "centre_eV": -4.59, "lower_mark_eV": -6.0, "upper_mark_eV": -1.5}, "O 2p": {"electrons_per_atom": 5.1, "centre_eV": -3.02, "lower_mark_eV": -5.6, "upper_mark_eV": -1.0}}, "shares_within_0.3_eV_of_the_valence_band_top_percent": {"O 2p": 69, "Cu 3d": 25, "Cr 3d": 1, "the rest": 4}, "shares_within_0.3_eV_of_the_conduction_band_bottom_percent": {"Cr 3d": 57, "O 2p": 35, "Sr 4d": 4, "Cu 3d": 1, "the rest": 4}, "shares_of_the_highest_filled_state_percent": {"O 2p": 73, "Cu 3d": 23, "the rest": 3}, "shares_of_the_lowest_empty_state_percent": {"Cr 3d": 59, "O 2p": 31, "Sr 4d": 4, "the rest": 6}}, "structure": {"cell": {"a": 3.848, "c": 11.027}, "sites": [["Sr", "2g", 0, 0, 0.3221], ["Y", "1a", 0, 0, 0], ["Cu", "2h", 0.5, 0.5, 0.1429], ["Cr", "1d", 0.5, 0.5, 0.5], ["O", "2e", 0, 0.5, 0.5], ["O", "2h", 0.5, 0.5, 0.3412], ["O", "4i", 0, 0.5, 0.1301]], "relaxed_in": "r²SCAN+U (U = 3 eV on Cu and 1 eV on Cr)", "starting_structure": "a calculated one from the Alexandria database"}, "ground_state": {"method": "r²SCAN+U", "program": "our DFT code", "energy_above_hull_meV_per_atom": 71, "magnetic_order": "antiferromagnetic"}, "notes_on_the_results": {"notes": ["The remaining notes are on the crystal's structure and ground state.", "Against the structure on which the magnetic orders were first compared, the lowest one's relaxation strains the crystal by up to 2.6% and shifts atoms by up to 0.09 Å.", "The electrons with a U may settle in several states, and this is the lowest that a search found in this cell."]}, "run_times": {"this_property": ["Our DFT code, r²SCAN+U single point with density of states, 2 runs (28 atoms, 6×6×6 k-mesh, 11×11×11 k-mesh for the density of states, spin-polarised): 80 s to 1.8 min each on 16 vCPUs (Intel Xeon).", "Of these, the runs added for the analysis of the shells (methods run: r²SCAN+U) used 21 vCPU-minutes.", "Of these, the runs added for the analysis of the band edges (methods run: r²SCAN+U) used 28 vCPU-minutes.", "A calculation may also rest on runs that weren't added for it."]}}